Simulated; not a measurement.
{"formula": "MgGa2SiN4", "space_group": "I-42m", "property": "point defect", "of": {"defect": "Mg vacancy"}, "method": {"name": "HSE06 supercell at one k-point, with the atoms held where r²SCAN left them after a search in PBEsol, and corrected for its size", "program": "VASP 6.6.1, with our DFT code for the band gap and the permittivities, and pydefect 0.10.1 for the correction", "known_error": "This sort of defect wasn't checked systematically, but donors' levels deeper than 0.1 eV were 0.3 eV from measured ones on average, and anion vacancies' 0.5 eV; it binds localised holes less deeply than our study in r²SCAN, by up to 2 eV in the widest gaps."}, "notes": ["Charges from +4 to −2 were calculated, in a supercell of 80 atoms whose images lie 9.6 Å apart. There, at one mean-value k-point, away from Γ, VASP relaxed 42 defect structures with PBEsol, and then, with r²SCAN, the best at each charge that the defect held. A relaxation stops, often at its first step in the second functional, once it is predicted to gain under 4 meV more in the first or 8 meV in the second, and that gain is counted. One that runs out of steps may have up to 50 meV left. The size correction (after Kumagai and Oba) uses a static permittivity of 8.8 to 9.5 by axis.", "At a charge of 0 or above, the vacancy's holes can bond the anions around it in many ways. So further starting structures brought those anions together, or moved one towards the empty site. The most promising new structures, if any, were also relaxed in r²SCAN, and count where it finds them clearly lower. A still lower one isn't ruled out.", "Each charge's spin was chosen at a k-point that splits degenerate levels, and in PBEsol unless another came close there, so a higher one may be the true one.", "The remaining notes are on the crystal's structure and ground state.", "The gap in r²SCAN is typically 20 to 30% too narrow, by our tests."], "caution": "Some of these results are doubtful; see the notes after them.", "structure": {"cell": {"a": 4.538, "c": 8.505}, "sites": [["Mg", "2a", 0, 0, 0], ["Ga", "4d", 0, 0.5, 0.25], ["Si", "2b", 0, 0, 0.5], ["N", "8i", 0.2211, 0.2211, 0.3793]], "relaxed_in": "r²SCAN", "starting_structure": "a calculated one from the Alexandria database"}, "values": {"host_band_gap_eV": 4.19, "stable_charges": [1, 0, -1, -2], "further_charges_may_be_stable": true, "transition_levels": [{"charges": "+1/0", "above_valence_band_eV": 0.84, "below_conduction_band_eV": 3.36}, {"charges": "0/-1", "above_valence_band_eV": 1.46, "below_conduction_band_eV": 2.73}, {"charges": "-1/-2", "above_valence_band_eV": 1.83, "below_conduction_band_eV": 2.37}]}, "ground_state": {"method": "r²SCAN", "program": "our DFT code", "energy_above_hull_meV_per_atom": 29, "magnetic_order": "none"}, "notes_on_the_results": {"notes": ["VASP then ran HSE06 on five of the defect's structures and on the perfect cell, with the atoms held. Those are the states that were stable in r²SCAN or might become so, and the hybrid hasn't tested any other charge. The valence-band top is the perfect cell's highest level, moved by r²SCAN's step from its k-point to the true top, and the gap of 4.2 eV is HSE06's by our DFT code.", "As the Fermi level rises through the gap, the defect's charge goes from +1 to 0, then −1, then −2. (+1/0) lies 0.84 eV above the valence-band top and 3.36 eV below the conduction-band bottom. (0/−1) lies 1.46 eV above the valence-band top and 2.73 eV below the conduction-band bottom. (−1/−2) lies 1.83 eV above the valence-band top and 2.37 eV below the conduction-band bottom.", "Counting from the valence-band top, the study from r²SCAN's energies, in the same gap, has (+1/0) at 1.05 eV; (0/−1) unsettled at 1.46 eV; (−1/−2) at 2.08 eV. That study's energy at a charge of −1 isn't plain r²SCAN's, whose self-interaction tends to spread a carrier. The trapped hole's energy is taken from its orbital, as calculated in the same structure without that carrier.", "At a charge of −2, its 4 nearest N (at first 2.06 Å away) move about 0.1 Å outwards. At a charge of −1, with one unpaired electron and 72% of the atoms' spin on one N, its 4 nearest N (at first 2.06 Å away) move about 0.1 Å outwards. At a charge of 0, with two unpaired electrons and 72% of the atoms' spin on two N, its 4 nearest N (at first 2.06 Å away) move about 0.1 Å outwards. At a charge of +1, with three unpaired electrons and 76% of the atoms' spin on four N, its 4 nearest N (at first 2.06 Å away) move about 0.15 Å outwards.", "With self-interaction taken out, the study in r²SCAN traps a hole 2.08 eV from the valence-band top, at a charge of −1. Methods can differ by half an eV or more on such a carrier, even on one structure.", "The study in r²SCAN has these doubts, which the hybrid hasn't tested. With the Fermi level at the valence-band top, Ga on Mg's site and a distant vacancy of Ga together cost 1.3 eV less, so there this vacancy may turn into such a pair.", "HSE06 often makes so wide a gap too narrow, by a few tenths of an eV or, in the widest, by over 2 eV, so levels may lie further from one edge or both than is given, and one just inside the true gap may be missed."]}, "run_times": {"this_property": ["Our DFT code, r²SCAN single point (8 atoms, 5×5×5 k-mesh): 7 s on 4 vCPUs (AMD EPYC).", "Our DFT code, HSE06 single point with band energies (8 atoms, 75 k-points, bands at 3 k-points): 24 s on 16 vCPUs (AMD EPYC).", "Our DFT code, r²SCAN single point with band energies (8 atoms, 245 k-points, bands at 4 k-points): 8 s on 4 vCPUs (AMD EPYC).", "Our DFT code, r²SCAN DFPT Γ-point phonons, permittivity and Born charges with their ground state (8 atoms, 5×5×5 k-mesh, further k-points of its own for the field's response): 4 s on one H100 GPU.", "pydefect, finite-size charge corrections, 54 runs: 2 to 5 s each on 4 vCPUs, summing to 2.1 min.", "Its runs, timed or not, include those on the perfect crystal, and the semilocal search for the defect's structures."]}}